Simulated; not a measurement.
{"formula": "Mo2Rh3Pt3", "space_group": "Pm", "property": "plasma frequency and Fermi velocity", "method": {"name": "r²SCAN", "program": "The DFT code and BoltzTraP2 26.3.1", "known_error": "In our tests on 28 metals, its plasma frequencies missed the measured ones by 13% in the median and were mostly too high, most of all in the magnets Fe and FeSn, at 1.7 and 2.6 times the measured."}, "notes": ["BoltzTraP2 interpolated the bands from 1313 irreducible k-points. The sums over the Fermi surface are at 300 K, without spin–orbit coupling. The plasma frequency is Drude's, unscreened. All electrons are taken to have one mean free path λ, which isn't calculated. Correlations that make electrons heavier are left out."], "values": {"plasma_frequency_eV": 3.38, "rms_fermi_velocity_1e5_m_per_s": 2.21, "resistivity_times_mean_free_path_1e-16_ohm_m2": 11.2, "lowest_plasma_frequency_eV": 3.04, "highest_plasma_frequency_eV": 3.6, "resistivity_times_mean_free_path_along_best_axis_1e-16_ohm_m2": 10.4, "resistivity_times_mean_free_path_along_worst_axis_1e-16_ohm_m2": 11.9}, "structure": {"cell": {"a": 5.483, "b": 4.445, "c": 5.513, "beta": 119.52}, "sites": [["Mo", "1a", 0, 0, 0], ["Mo", "1b", 0.3322, 0.5, 0.6815], ["Rh", "1a", 0.0041, 0, 0.5106], ["Rh", "1a", 0.4989, 0, 0.9999], ["Rh", "1b", 0.8402, 0.5, 0.6823], ["Pt", "1a", 0.5014, 0, 0.5124], ["Pt", "1b", 0.3301, 0.5, 0.1745], ["Pt", "1b", 0.8372, 0.5, 0.1785]], "relaxed_in": "r²SCAN", "starting_structure": "a calculated one from the Open Quantum Materials Database"}, "ground_state": {"method": "r²SCAN", "program": "dft", "energy_above_hull_meV_per_atom": 43, "magnetic_order": "none"}, "notes_on_the_results": {"notes": ["The plasma frequency is 3.60 eV at 15° from the normal to the ab plane, 3.48 at 15° from a and 3.04 along b, with a root mean square of 3.38. On their own k-mesh, these sums have 1.32 states per eV and atom at the Fermi level.", "The resistivity times λ is 10.4 × 10⁻¹⁶ Ω m² at 10° from the normal to the ab plane, 11.4 at 10° from a and 11.9 along b, with a harmonic mean of 11.2."]}, "run_times": {"this_property": ["r²SCAN single point with band energies, 6 runs (8 atoms, 392 k-points): from 14 s (bands at 198 k-points) to 26 s (bands at 657 k-points) on 16 vCPUs (AMD EPYC), summing to 2.1 min.", "BoltzTraP2, band interpolation and Boltzmann transport, 3 runs (8 atoms, 9 bands): from 5 s (198 irreducible k-points) to 12 s (1,313 irreducible k-points) on 4 vCPUs (AMD EPYC), summing to 23 s.", "Together these used 36 vCPU-minutes."]}}